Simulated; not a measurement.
{"formula": "ZnCoCl4", "space_group": "C222_1", "property": "refractive index and optical absorption", "method": {"name": "r²SCAN+U+rVV10 by independent particles, moved to HSE06's gap, without excitons, local fields, phonons or spin–orbit coupling", "program": "dft", "known_error": "We have no test on magnets, and in our tests on 54 other crystals with direct gaps over 1.2 eV, it missed the refractive index measured below the gap by 3% on average."}, "notes": ["In a magnet one shift for all transitions is crude, and those within an ion's own shell, which colour many such crystals, are missing.", "The onsets share the error of HSE06's gap. In our tests on 44 magnetic insulators of 3d metals, HSE06 missed the measured gap, mostly an edge of absorption, by 0.7 eV on average, and was usually too wide.", "Coordinates of k are in the reciprocal axes of the conventional cell.", "The remaining notes are on the crystal's structure and ground state.", "In our tests on five chlorides and bromides, the gap in r²SCAN with a U was up to 1.5 eV too narrow.", "r²SCAN+U+rVV10 can choose the wrong magnetic order, or give one to a crystal that really has none."], "structure": {"cell": {"a": 8.522, "b": 8.69, "c": 7.907}, "sites": [["Zn", "4b", 0, 0.1529, 0.25], ["Co", "4a", 0.3504, 0, 0], ["Cl", "8c", -0.0036, 0.2836, 0.4969], ["Cl", "8c", 0.2154, -0.0032, 0.2482]], "relaxed_in": "r²SCAN+U+rVV10 (U = 2.3 eV on Co)", "starting_structure": "a calculated one from the Alexandria database"}, "values": {"refractive_index_at_long_wavelengths": 1.76, "electronic_permittivity": 3.08, "refractive_index_at_589_nm": 1.79, "refractive_index_at_589_nm_by_polarisation": {"along a": 1.78, "along b": 1.78, "along c": 1.8}, "birefringence_at_long_wavelengths": 0.018, "birefringence_at_589_nm": 0.018, "abbe_number": 37, "onset_of_direct_absorption_at_1_per_μm_eV": 4.65, "onset_above_band_gap_eV": 0.16, "onset_of_direct_absorption_at_10_per_μm_eV": 4.82, "direct_absorption_at_589_nm_per_μm": 0, "efficiency_of_an_ideal_solar_cell_0.5_μm_thick_by_direct_absorption_percent": 0.0}, "ground_state": {"method": "r²SCAN+U+rVV10", "program": "dft", "energy_above_hull_meV_per_atom": 50, "magnetic_order": "antiferromagnetic"}, "notes_on_the_results": {"notes": ["Every transition is moved up by 1.07 eV, which makes the least direct gap 4.63 eV, as in HSE06. The band gap in HSE06 is 4.49 eV, and without phonons nothing is absorbed between the two.", "The transition across r²SCAN+U+rVV10's least direct gap, at the zone-boundary point k = (0, 0, 0.5), is weak: its Kane energy 2|p|²/m is 0.11 eV, as a mean over polarisations (0.02 along a, 0.26 along b and 0.03 along c). That is summed over the 2 transitions within about 0.03 eV of the lowest. The first transition at that point whose mean Kane energy is 1 eV or more lies 2.28 eV higher.", "The polarisations' onsets lie close together: their spread, from where one reaches 1 per μm to where all do, is 0.01 eV.", "Up to 12 eV, the mean ε₂, smoothed by 0.1 eV, has peaks of 0.80 at 4.9 eV and 4.6 at 10.9 eV."]}, "run_times": {"this_property": ["HSE06 single point with band energies (12 atoms, 3×3×3 k-mesh, bands at 5 k-points, spin-polarised): 23 s on 16 vCPUs (AMD EPYC).", "r²SCAN+U+rVV10 single point with independent-particle optics (12 atoms, 144 k-points, 36-point k-mesh for the optics, 121 bands, k·p interpolation between the k-points, spin-polarised): 60 s on 16 vCPUs (Intel Xeon).", "r²SCAN+U+rVV10 single point with independent-particle optics (12 atoms, 144 k-points, 1 k-point for the optics, 38 empty bands, spin-polarised): 38 s on 16 vCPUs (AMD EPYC).", "Together these used 32 vCPU-minutes."]}}